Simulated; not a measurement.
{"material": "Zn(0001) on LiNbO₃(11−20) (lithium niobate structure)", "family": "metal films on oxides and halides", "design": {"metal": "Zn(0001)", "substrate": "LiNbO3(11-20)"}, "interface": "Zn(0001) on LiNbO₃(11−20) (lithium niobate structure)", "metal_structure": "hcp", "model": "A clean film on a clean face, at 0 K. It is strained to a common cell with at least six of its atoms to a layer, and never to a smaller one or a multiple of that, even where the two lattices match, so it usually meets the face at many different sites. The work of adhesion is the work to part them, or twice the metal's surface energy if that is less. The contact angle follows from it by the Young–Dupré equation.", "method": "r²SCAN+rVV10 with PAW at 450 eV, in the DFT code. The learned potential PET-MAD searched for the face's reconstruction and the film's placing, and DFT relaxed the lowest that it found, with the ceramic's lower half held and the film's outer layers rigid. There is no dipole correction. Each material's crystal and surface energy, and an insulator's band edges, were calculated once beforehand, and aren't among this design's timed runs.", "check_against_measurements": {"summary": "The work of adhesion was compared with published wetting, mostly read at second hand (Harding 1970, Ogino 1973, Li 1992, Gladkikh 2015, and others). Nearly all is of liquid drops, whose works were divided by 0.78, the median ratio of the liquids' measured tensions to the calculated surface energies. On 46 pairs, changes were 0.73 J/m² off, against 0.84 for predicting none, but changes of substrate alone were no better than predicting none, and Fe, Co and Ni on silica came out about 1 J/m² too low. So the least change is supported only for a change of metal. A single contact angle, fitted to all pairs, does better, at 0.60. Pairs that reacted in the laboratory were left out, though some are allowed here, such as Ti on MgO. The angle was not scored, and the height and the barrier are unchecked. Three pairs that were found later, on Y₂O₃ and BaTiO₃, were missed by 0.4 to 0.6 J/m², and leave those figures nearly as they are. Only 16 of the listed crystals were compared, so the rest are unchecked, as are films of Sb, Bi and compounds.", "properties": {"work of adhesion": {"bar": "missed, with an error in a change of 0.73 J/m² where at most 0.45 was allowed, and 73% of signs right where 80% were needed", "least_change_taken_as_resolved": "0.8 J/m²"}}, "failed": {"a work of adhesion's change between two substrates": "an error in a change of 0.68 J/m², against a bar of 0.45 and 0.60 for predicting no change"}}, "warnings": ["A barrier below about 1 eV may be no barrier at all, since r²SCAN's Fermi level stops near its own conduction edge, which lies up to 0.8 eV below HSE06's.", "There is no Hubbard U, and no spin unless the metal is a magnet, so electrons that pass to the oxide's cations are poorly described."], "work_of_adhesion_J_per_m2": 0.51, "work_to_part_J_per_m2": 0.51, "work_to_part_before_sides_relax_J_per_m2": 0.68, "work_to_part_by_PET_MAD_J_per_m2": 0.4, "given_back_as_sides_relax_J_per_m2": {"film": 0.11, "ceramic": 0.06}, "contact_angle_degrees": 97, "metal_surface_energy_J_per_m2": 0.58, "ceramic_surface_energy_mean_of_both_faces_J_per_m2": 1.41, "first_layer_above_highest_ceramic_atom_angstrom": 2.4, "first_layer_to_nearest_ceramic_atom": {"Zn–O": {"least_angstrom": 2.12, "mean_angstrom": 3.0, "film_atoms": 14, "film_atoms_near_the_least": 4, "near_means_within_angstrom": 0.35}, "Zn–Li": {"least_angstrom": 3.12, "mean_angstrom": 3.68, "film_atoms": 14, "film_atoms_near_the_least": 6, "near_means_within_angstrom": 0.35}, "Zn–Nb": {"least_angstrom": 3.26, "mean_angstrom": 3.91, "film_atoms": 14, "film_atoms_near_the_least": 2, "near_means_within_angstrom": 0.35}}, "in_the_top_angstrom_of_a_cell_of_the_bare_face": "3 O, 2 Li and 2 Nb", "area_angstrom2": 81.8, "film_principal_strains": [0.0361, -0.05], "angle_as_laid_between_film_shortest_in_plane_bond_and_face_shortest_repeat_degrees": 25.4, "k_mesh": [3, 3, 1], "electron_barrier_with_HSE06_edges_eV": 0.58, "ceramic_HSE06_gap_on_its_mesh_eV": 5.07, "barrier_range_over_the_middle_atoms_eV": 0.55, "barrier_definition": "The bulk's HSE06 conduction edge, lined up on the electrostatic potential at the slab's middle atoms, less the slab's r²SCAN+rVV10 Fermi level. The range is the span of those atoms' line-ups. That span is between single sites of a thin, relaxed slab, and isn't the mean's error. In 173 test designs the innermost atoms alone moved the mean by at most about 0.25 eV.", "bulk_HSE06_and_r2SCAN_edges_seconds_on_16_CPUs": 8, "crystals": ["LiNbO₃ is indexed in R3c, with a = 5.114 Å, c = 13.845 Å, as DFT relaxed it. It started from the Crystallography Open Database's entry 2101175, which PET-MAD relaxed first."], "structure_relaxed_by_PET_MAD": {"cell_angstrom": [[-6.98, 5.455, 0.0], [-8.01, -5.455, 0.0], [0.0, 0.0, 30.521]], "elements": ["O", "O", "O", "O", "O", "O", "Li", "Li", "Li", "Li", "Nb", "Nb", "Nb", "Nb", "O", "O", "O", "O", "O", "O", "O", "O", "O", "O", "O", "O", "Li", "Li", "Li", "Li", "Nb", "Nb", "Nb", "Nb", "O", "O", "O", "O", "O", "O", "O", "O", "O", "O", "O", "O", "Li", "Li", "Li", "Li", "Nb", "Nb", "Nb", "Nb", "O", "O", "O", "O", "O", "O", "O", "O", "O", "O", "O", "O", "Li", "Li", "Li", "Li", "Nb", "Nb", "Nb", "Nb", "O", "O", "O", "O", "O", "O", "Zn", "Zn", "Zn", "Zn", "Zn", "Zn", "Zn", "Zn", "Zn", "Zn", "Zn", "Zn", "Zn", "Zn", "Zn", "Zn", "Zn", "Zn", "Zn", "Zn", "Zn", "Zn", "Zn", "Zn", "Zn", "Zn", "Zn", "Zn", "Zn", "Zn", "Zn", "Zn", "Zn", "Zn", "Zn", "Zn", "Zn", "Zn", "Zn", "Zn", "Zn", "Zn", "Zn", "Zn", "Zn", "Zn", "Zn", "Zn", "Zn", "Zn", "Zn", "Zn", "Zn", "Zn", "Zn", "Zn"], "positions_angstrom": [[-4.633, 1.416, 5.5], [-12.128, 1.416, 5.5], [-9.131, -0.36, 5.59], [-1.636, -0.36, 5.59], [-6.816, 3.083, 5.725], [-7.332, -2.372, 5.725], [-7.357, 0.466, 6.167], [-7.872, -4.988, 6.167], [-3.502, 0.106, 6.216], [-10.997, 0.106, 6.216], [-9.098, -1.906, 6.498], [-8.583, 3.549, 6.498], [-5.017, 2.871, 6.416], [-5.532, -2.584, 6.416], [-11.084, -1.994, 6.51], [-3.589, -1.994, 6.51], [-13.32, -0.501, 7.259], [-5.825, -0.501, 7.259], [-8.891, -3.874, 7.388], [-8.376, 1.581, 7.388], [-8.597, -1.205, 8.132], [-8.082, 4.25, 8.132], [-5.418, 2.232, 8.112], [-5.934, -3.222, 8.112], [-3.365, 0.577, 8.302], [-10.86, 0.577, 8.302], [-3.597, 2.664, 9.195], [-4.112, -2.791, 9.195], [-7.146, 2.773, 9.07], [-7.661, -2.682, 9.07], [-5.379, 0.254, 8.887], [-12.874, 0.254, 8.887], [-1.577, 0.672, 8.903], [-9.072, 0.672, 8.903], [-7.087, 0.601, 9.646], [-7.602, -4.854, 9.646], [-9.742, -3.182, 9.888], [-9.227, 2.273, 9.888], [-12.328, -1.161, 9.973], [-4.833, -1.161, 9.973], [-4.6, 1.554, 10.606], [-12.093, 1.549, 10.617], [-9.523, -0.439, 10.669], [-2.031, -0.438, 10.675], [-6.821, 3.357, 10.983], [-7.328, -2.101, 10.985], [-7.331, 0.045, 11.421], [-14.838, 0.052, 11.423], [-3.865, -0.07, 11.359], [-11.362, -0.083, 11.356], [-9.319, -2.062, 11.553], [-8.81, 3.402, 11.577], [-5.07, 2.991, 11.653], [-5.578, -2.475, 11.677], [-11.107, -2.152, 12.226], [-3.606, -2.167, 12.257], [-13.163, -0.467, 12.433], [-5.641, -0.469, 12.419], [-8.803, -3.94, 12.425], [-8.31, 1.513, 12.428], [-8.703, -1.198, 13.222], [-8.192, 4.274, 13.245], [-5.533, 2.25, 13.335], [-6.047, -3.211, 13.348], [-3.298, 0.769, 13.813], [-10.826, 0.738, 13.867], [-11.226, -2.612, 14.188], [-10.643, 2.91, 14.32], [-7.174, 3.046, 14.328], [-7.633, -2.36, 14.318], [-5.274, 0.247, 14.071], [-12.78, 0.2, 14.1], [-1.368, 0.731, 13.967], [-8.891, 0.677, 13.942], [-7.054, 0.282, 14.723], [-7.564, -5.108, 14.794], [-9.427, -3.191, 15.06], [-8.867, 2.156, 15.11], [-12.265, -1.258, 15.08], [-4.705, -1.14, 15.125], [-2.435, -1.196, 17.973], [-4.983, -0.889, 17.163], [-6.844, -2.738, 17.887], [-8.67, -4.67, 17.95], [-5.867, 1.495, 17.649], [-7.721, -0.421, 17.655], [-9.458, -2.435, 16.982], [-3.297, 1.216, 17.796], [-8.641, 1.973, 17.121], [-10.324, -0.138, 17.82], [-12.206, -1.904, 17.069], [-11.197, 2.277, 17.982], [-12.994, 0.327, 17.978], [-6.813, 3.814, 17.91], [-2.117, 0.296, 20.261], [-4.744, 0.678, 20.195], [-6.523, -1.238, 20.195], [-8.315, -3.205, 20.253], [-5.539, 3.009, 20.205], [-7.374, 1.1, 19.89], [-9.136, -0.873, 20.249], [-10.931, -2.809, 20.191], [-8.194, 3.406, 20.352], [-9.946, 1.47, 20.249], [-11.753, -0.491, 20.254], [-3.897, -1.653, 20.263], [-5.658, -3.595, 20.297], [-14.422, -0.109, 20.28], [-2.34, -1.124, 22.651], [-4.98, -0.734, 22.651], [-6.77, -2.682, 22.651], [-8.56, -4.63, 22.651], [-5.83, 1.604, 22.651], [-7.62, -0.344, 22.651], [-9.41, -2.292, 22.651], [-3.19, 1.214, 22.651], [-8.47, 1.993, 22.651], [-10.26, 0.045, 22.651], [-12.05, -1.903, 22.651], [-11.11, 2.383, 22.651], [-12.9, 0.435, 22.651], [-6.68, 3.941, 22.651], [-2.027, 0.305, 25.021], [-4.667, 0.695, 25.021], [-6.457, -1.253, 25.021], [-8.247, -3.202, 25.021], [-5.517, 3.032, 25.021], [-7.307, 1.084, 25.021], [-9.097, -0.864, 25.021], [-10.887, -2.812, 25.021], [-8.157, 3.422, 25.021], [-9.947, 1.474, 25.021], [-11.737, -0.474, 25.021], [-3.817, -1.643, 25.021], [-5.607, -3.591, 25.021], [-14.377, -0.085, 25.021]]}, "structure_relaxed_by_DFT": {"cell_angstrom": [[-6.98, 5.455, 0.0], [-8.01, -5.455, 0.0], [0.0, 0.0, 30.521]], "elements": ["O", "O", "O", "O", "O", "O", "Li", "Li", "Li", "Li", "Nb", "Nb", "Nb", "Nb", "O", "O", "O", "O", "O", "O", "O", "O", "O", "O", "O", "O", "Li", "Li", "Li", "Li", "Nb", "Nb", "Nb", "Nb", "O", "O", "O", "O", "O", "O", "O", "O", "O", "O", "O", "O", "Li", "Li", "Li", "Li", "Nb", "Nb", "Nb", "Nb", "O", "O", "O", "O", "O", "O", "O", "O", "O", "O", "O", "O", "Li", "Li", "Li", "Li", "Nb", "Nb", "Nb", "Nb", "O", "O", "O", "O", "O", "O", "Zn", "Zn", "Zn", "Zn", "Zn", "Zn", "Zn", "Zn", "Zn", "Zn", "Zn", "Zn", "Zn", "Zn", "Zn", "Zn", "Zn", "Zn", "Zn", "Zn", "Zn", "Zn", "Zn", "Zn", "Zn", "Zn", "Zn", "Zn", "Zn", "Zn", "Zn", "Zn", "Zn", "Zn", "Zn", "Zn", "Zn", "Zn", "Zn", "Zn", "Zn", "Zn", "Zn", "Zn", "Zn", "Zn", "Zn", "Zn", "Zn", "Zn", "Zn", "Zn", "Zn", "Zn", "Zn", "Zn"], "positions_angstrom": [[-4.633, 1.416, 5.5], [-12.128, 1.416, 5.5], [-9.131, -0.36, 5.59], [-1.636, -0.36, 5.59], [-6.816, 3.083, 5.725], [-7.332, -2.372, 5.725], [-7.357, 0.466, 6.167], [-7.872, -4.988, 6.167], [-3.502, 0.106, 6.216], [-10.997, 0.106, 6.216], [-9.098, -1.906, 6.498], [-8.583, 3.549, 6.498], [-5.017, 2.871, 6.416], [-5.532, -2.584, 6.416], [-11.084, -1.994, 6.51], [-3.589, -1.994, 6.51], [-13.32, -0.501, 7.259], [-5.825, -0.501, 7.259], [-8.891, -3.874, 7.388], [-8.376, 1.581, 7.388], [-8.597, -1.205, 8.132], [-8.082, 4.25, 8.132], [-5.418, 2.232, 8.112], [-5.934, -3.222, 8.112], [-3.365, 0.577, 8.302], [-10.86, 0.577, 8.302], [-3.597, 2.664, 9.195], [-4.112, -2.791, 9.195], [-7.146, 2.773, 9.07], [-7.661, -2.682, 9.07], [-5.379, 0.254, 8.887], [-12.874, 0.254, 8.887], [-1.577, 0.672, 8.903], [-9.072, 0.672, 8.903], [-7.087, 0.601, 9.646], [-7.602, -4.854, 9.646], [-9.742, -3.182, 9.888], [-9.227, 2.273, 9.888], [-12.328, -1.161, 9.973], [-4.833, -1.161, 9.973], [-4.616, 1.553, 10.587], [-12.108, 1.551, 10.593], [-9.517, -0.449, 10.615], [-2.022, -0.446, 10.623], [-6.806, 3.362, 10.96], [-7.318, -2.099, 10.963], [-7.326, 0.059, 11.455], [-14.829, 0.068, 11.463], [-3.852, -0.056, 11.354], [-11.347, -0.063, 11.346], [-9.302, -2.06, 11.58], [-8.792, 3.408, 11.607], [-5.075, 2.99, 11.677], [-5.582, -2.47, 11.695], [-11.11, -2.17, 12.211], [-3.608, -2.175, 12.234], [-13.124, -0.46, 12.452], [-5.614, -0.466, 12.444], [-8.835, -3.937, 12.403], [-8.334, 1.517, 12.398], [-8.707, -1.154, 13.155], [-8.182, 4.312, 13.179], [-5.547, 2.244, 13.322], [-6.059, -3.209, 13.334], [-3.288, 0.779, 13.944], [-10.8, 0.776, 13.988], [-11.228, -2.626, 14.2], [-10.659, 2.849, 14.377], [-7.089, 3.288, 14.454], [-7.557, -2.113, 14.428], [-5.236, 0.222, 14.13], [-12.736, 0.195, 14.143], [-1.323, 0.802, 14.021], [-8.834, 0.747, 13.99], [-7.085, 0.172, 14.721], [-7.583, -5.186, 14.777], [-9.348, -3.072, 14.972], [-8.755, 2.275, 15.031], [-12.282, -1.303, 15.033], [-4.756, -1.223, 15.088], [-2.391, -1.159, 17.702], [-4.986, -0.825, 17.207], [-6.83, -2.726, 17.644], [-8.622, -4.665, 17.733], [-5.866, 1.544, 17.518], [-7.659, -0.383, 17.527], [-9.44, -2.384, 16.995], [-3.25, 1.212, 17.598], [-8.54, 1.986, 17.123], [-10.271, -0.053, 17.606], [-12.121, -1.908, 17.1], [-11.152, 2.303, 17.723], [-12.952, 0.383, 17.743], [-6.738, 3.875, 17.689], [-2.09, 0.268, 20.02], [-4.724, 0.653, 19.951], [-6.511, -1.286, 19.981], [-8.305, -3.23, 20.012], [-5.534, 2.984, 19.969], [-7.345, 1.049, 19.91], [-9.131, -0.906, 19.977], [-10.925, -2.848, 20.003], [-8.197, 3.374, 20.009], [-9.953, 1.434, 19.992], [-11.748, -0.524, 19.966], [-3.872, -1.677, 19.995], [-5.644, -3.623, 20.028], [-14.413, -0.132, 20.022], [-2.368, -1.162, 22.337], [-5.008, -0.772, 22.337], [-6.798, -2.72, 22.337], [-8.588, -4.668, 22.337], [-5.858, 1.566, 22.337], [-7.648, -0.383, 22.337], [-9.438, -2.331, 22.337], [-3.218, 1.176, 22.337], [-8.498, 1.955, 22.337], [-10.288, 0.007, 22.337], [-12.078, -1.941, 22.337], [-11.138, 2.345, 22.337], [-12.928, 0.397, 22.337], [-6.708, 3.903, 22.337], [-2.054, 0.267, 24.707], [-4.694, 0.656, 24.707], [-6.484, -1.292, 24.707], [-8.274, -3.24, 24.707], [-5.544, 2.994, 24.707], [-7.334, 1.046, 24.707], [-9.124, -0.902, 24.707], [-10.914, -2.85, 24.707], [-8.184, 3.384, 24.707], [-9.974, 1.436, 24.707], [-11.764, -0.512, 24.707], [-3.844, -1.681, 24.707], [-5.634, -3.629, 24.707], [-14.404, -0.123, 24.707]]}, "run_times": ["search of a film's placings with PET-MAD (136 atoms): 173 s on 16 vCPUs (Intel Xeon).", "r²SCAN+rVV10 relaxation of a slab, 5 runs (56 to 136 atoms): 75 to 608 s each on 16 vCPUs (AMD EPYC, Intel Xeon).", "r²SCAN+rVV10 levels of a slab (136 atoms): 70 s on 16 vCPUs (AMD EPYC)."]}